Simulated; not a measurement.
{"formula": "Ca2ZrO4", "space_group": "Pbam", "property": "point defect", "of": {"defect": "Co on Zr's site"}, "method": {"name": "HSE06 supercell at one k-point, with the atoms held where r²SCAN left them after a search in PBEsol, and corrected for its size", "program": "VASP 6.6.1, with our DFT code for the band gap and the permittivities, and pydefect 0.10.1 for the correction", "known_error": "Twelve levels of V to Ni in five semiconductors, none an oxide or halide, lay 0.2 eV too near the valence band on average and up to 0.75."}, "notes": ["Charges from +3 to −3 were calculated, in a supercell of 84 atoms whose images lie 11.4 Å apart. There, at one mean-value k-point, away from Γ, VASP relaxed 36 defect structures with PBEsol, and then, with r²SCAN, the best at each charge that the defect held. A relaxation stops, often at its first step in the second functional, once it is predicted to gain under 4 meV more in the first or 8 meV in the second, and that gain is counted. One that runs out of steps may have up to 50 meV left. The size correction (after Kumagai and Oba) uses a static permittivity of 13 to 25 by axis.", "Only the nearest neighbours are listed, so longer bonds may be left out.", "The remaining notes are on the crystal's structure and ground state.", "The gap in r²SCAN is typically 20 to 30% too narrow, by our tests."], "caution": "Some of these results are doubtful; see the notes after them.", "values": {"host_band_gap_eV": 5.46, "stable_charges": [1, 0, -1, -2], "further_charges_may_be_stable": true, "transition_levels": [{"charges": "+1/0", "above_valence_band_eV": 0.69, "below_conduction_band_eV": 4.77}, {"charges": "0/-1", "above_valence_band_eV": 1.16, "below_conduction_band_eV": 4.31}, {"charges": "-1/-2", "above_valence_band_eV": 2.69, "below_conduction_band_eV": 2.78}]}, "structure": {"cell": {"a": 5.716, "b": 9.854, "c": 3.289}, "sites": [["Ca", "4g", 0.0667, 0.3197, 0], ["Zr", "2b", 0, 0, 0.5], ["O", "4g", 0.2293, 0.0439, 0], ["O", "4h", 0.1389, 0.8055, 0.5]], "relaxed_in": "r²SCAN", "starting_structure": "a calculated one from the Open Quantum Materials Database"}, "ground_state": {"method": "r²SCAN", "program": "our DFT code", "energy_above_hull_meV_per_atom": 0, "magnetic_order": "none"}, "notes_on_the_results": {"notes": ["VASP then ran HSE06 on seven of the defect's structures and on the perfect cell, with the atoms held. Those are the states that were stable in r²SCAN or might become so, with any other spin that lay lowest in PBEsol but that neither of the two could hold, and the hybrid hasn't tested any other charge. The valence-band top is the perfect cell's highest level, moved by r²SCAN's step from its k-point to the true top, and the gap of 5.5 eV is HSE06's by our DFT code.", "As the Fermi level rises through the gap, the defect's charge goes from +1 to 0, then −1, then −2. (+1/0) lies 0.69 eV above the valence-band top and 4.77 eV below the conduction-band bottom. (0/−1) lies 1.16 eV above the valence-band top and 4.31 eV below the conduction-band bottom. (−1/−2) lies 2.69 eV above the valence-band top and 2.78 eV below the conduction-band bottom.", "Counting from the valence-band top, the study from r²SCAN's energies, in the same gap, has (+1/0) at 1.21 eV; (0/−1) at 1.86 eV; (−1/−2) at 3.12 eV; (−2/−3) at 5.40 eV.", "At a charge of −1, with four unpaired electrons and 81% of the atoms' spin on one Co, it has 6 O at 1.87 to 2.26 Å, where Zr had 6 O at 2.07 to 2.15 Å. At a charge of −2, with three unpaired electrons and 93% of the atoms' spin on one Co, it has 6 O at 2.00 to 2.32 Å, where Zr had 6 O at 2.07 to 2.15 Å. At a charge of 0, with one unpaired electron and 82% of the atoms' spin on one Co, it has 6 O at 1.88 to 2.02 Å, where Zr had 6 O at 2.07 to 2.15 Å. At a charge of +1, with two unpaired electrons and 74% of the atoms' spin on one Co, it has 6 O at 1.80 to 2.00 Å, where Zr had 6 O at 2.07 to 2.15 Å.", "In HSE06 some of the charge is in a band at a charge of +3, so that state is left out.", "At a charge of +3 the run of a structure that isn't among the stable ones in r²SCAN didn't finish soundly, and is left out.", "At a charge of −3 at least one starting structure didn't settle, or rearranged the whole cell, and is left out. Where Co has a partly filled d or f shell, its levels are less sure, since its structures and spins come from semilocal functionals, and a hybrid too can misplace such a shell. At a charge of +3 a state with four unpaired electrons lay lowest in PBEsol, but had some of its charge in a band. So the one that was kept, with no unpaired electrons, may be an excited state, and that charge more stable than it seems.", "In r²SCAN another spin lay about as low at a charge of 0. The hybrid may not have been run with that spin, so such a charge may be more stable than it seems here.", "HSE06 often makes so wide a gap too narrow, by a few tenths of an eV or, in the widest, by over 2 eV, so levels may lie further from one edge or both than is given, and one just inside the true gap may be missed.", "The remaining notes are on the crystal's structure and ground state.", "Learned potentials relaxed some other structures of this formula and put them higher, and DFT didn't calculate them, so one may still be lower."]}, "run_times": {"this_property": ["Our DFT code, r²SCAN single point (14 atoms, 60 k-points): 12 s on 4 vCPUs (Intel Xeon Platinum 8259CL).", "Our DFT code, HSE06 single point with band energies (14 atoms, 30 k-points, bands at 1 k-point): 30 s on 16 vCPUs (AMD EPYC).", "Our DFT code, r²SCAN single point with band energies (14 atoms, 135 k-points, bands at 4 k-points): 13 s on 4 vCPUs (Intel Xeon 6975P-C).", "Our DFT code, r²SCAN DFPT Γ-point phonons, permittivity and Born charges with their ground state (14 atoms, 60 k-points, further k-points of its own for the field's response): 68 s on 4 vCPUs (Intel Xeon 6975P-C).", "pydefect, finite-size charge corrections, 43 runs: 2 to 3 s each on 4 vCPUs, summing to 93 s.", "Its runs, timed or not, include those on the perfect crystal, and the semilocal search for the defect's structures."]}}